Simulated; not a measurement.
{"formula": "CuZnS2", "space_group": "R3m", "property": "Bader charges", "method": {"name": "r²SCAN, with Bader's analysis of the density", "program": "our DFT code", "known_error": "In our tests on over 100 crystals, our DFT code's and VASP's mean charges of an element differed by 0.01 e in the median, and by about 0.3 e at most, in perchlorates, where our DFT code's match a calculation with all the electrons."}, "notes": ["Sites are numbered by element in the order of the structure's list, and are given only where an element's atoms differ by 0.05 e or more.", "A Bader charge is not an oxidation state: in a salt it's usually smaller, and in an alloy it also counts how the atoms share the space.", "Our own script averages the atoms' charges, and gives any maximum of the density on a bond between two like atoms of a non-metal or metalloid to those atoms.", "Electrons between the atoms, as in an electride, count as an atom's unless the density has a maximum there."], "structure": {"cell": {"a": 3.719, "c": 18.411}, "sites": [["Cu", "3a", 0, 0, 0], ["Zn", "3a", 0, 0, 0.4973], ["S", "3a", 0, 0, 0.3711], ["S", "3a", 0, 0, 0.8754]], "relaxed_in": "r²SCAN", "starting_structure": "a calculated one from the Alexandria database"}, "values": {"mean_charges_e": {"Cu": 0.66, "Zn": 0.95, "S": -0.8}, "charges_of_unlike_sites_e": {"S1": -0.73, "S2": -0.88}, "mean_basin_volumes_Å3": {"Cu": 13.1, "Zn": 12.7, "S": 23.9}}, "ground_state": {"method": "r²SCAN", "program": "our DFT code", "energy_above_hull_meV_per_atom": 47, "magnetic_order": "none"}, "run_times": {"this_property": ["Our DFT code, r²SCAN single point with Bader charges (4 atoms, 2,916 k-points): 26 s on 4 vCPUs (AMD EPYC)."]}}